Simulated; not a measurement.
{"formula": "V2O5", "space_group": "P2_1/m", "property": "a calculation that gave no result", "of": {"calculation": "a search for hops in a learned potential", "settings": {"ion": "O", "by": "interstitial"}}, "method": {"name": "a search for hops in a learned potential, for the crystal as relaxed in r²SCAN+rVV10", "program": "UPET 0.3.1, and the DFT code"}, "notes": ["The remaining notes are on the crystal's structure and ground state.", "The measured crystal that matches it was made under high pressure, and may be only metastable at normal pressure.", "A real form can lie above another if it is made at high pressure or temperature. DFT can also misrank two forms, as r²SCAN puts rutile above anatase, and hcp Co above bcc.", "The gap in r²SCAN+rVV10 is typically 20 to 30% too narrow, by our tests."], "caution": "The crystal's structure or ground state is in some doubt; see the notes after the results.", "structure": {"cell": {"a": 6.261, "b": 3.537, "c": 7.043, "beta": 90.46}, "sites": [["V", "2e", 0.1953, 0.25, 0.4002], ["V", "2e", 0.742, 0.25, 0.2181], ["O", "2e", 0.0369, 0.25, 0.1983], ["O", "2e", 0.261, 0.25, 0.6958], ["O", "2e", 0.4397, 0.25, 0.3242], ["O", "2e", 0.6765, 0.25, 0.0038], ["O", "2e", 0.8542, 0.25, 0.5325]], "relaxed_in": "r²SCAN+rVV10", "starting_structure": "a measured one from the Crystallography Open Database"}, "ground_state": {"method": "r²SCAN+rVV10", "program": "dft", "energy_above_hull_meV_per_atom": 16, "magnetic_order": "none"}, "notes_on_the_results": {"notes": ["No barrier is given for interstitial O, since the search in the learned potential failed to reach the saddle of a hop that may decide the barrier, and a second search, in PET-OMat, gave no sound path either. So DFT had no sound path to calculate. The search ran in the learned potential PET-MAD, in a supercell of 56 atoms that repeats every 9.4 Å, with the crystal's lattice held. The interstitial and its saddles were then relaxed again in a cell of 280 atoms (14.2 Å), whose energies are given. The potential has no notion of charge. The interstitial can rest in several forms. Form A is at (0.67, 0.06, 0.01), with 1 V at 1.80 Å and 1 O at 1.37 Å. Form B, which is 0.15 eV higher, is at (0.04, 0.05, 0.17), with 2 V at 1.99 Å and 1 O at 1.40 Å. Form C, which is 0.25 eV higher, is at (0.57, 0.25, 0.03), with 1 V at 1.79 Å and 1 O at 1.38 Å. Form D, which is 0.75 eV higher, is at (0.39, 0.54, 0.33), with 1 V at 1.75 Å and 1 O at 1.40 Å. Energies are counted from the interstitial's lowest form. The interstitial's lowest hops are one from form A to form C, of 0.72 Å in the ac plane, with its saddle at 0.39 eV; one from form D to form D, in which 2 atoms move together, by 1.06 and 1.06 Å, at 0.94 eV; one from form B to form C, of 2.45 Å, at 1.48 eV (1.99 in the smaller cell); one from form A to form D, of 2.51 Å, at 1.93 eV in the smaller cell; another from form A to form D, of 2.51 Å, at 1.95 eV in the smaller cell. A saddle that is given only for the smaller cell couldn't be followed into the larger. Of 40 candidate hops, 7 were followed to a saddle, and 1 of those proved to be several hops in a row. As the potential relaxes them, without DFT, the hops that it followed to a saddle cross the crystal along b at 1.93 eV, which is at best an upper limit. That figure doesn't count as a value. Halfway along, and roughly relaxed by the potential in the smaller cell, one hop whose saddle wasn't reached lies at 0.54 eV. The search broke down there, so that is no result. Its band had its highest image at 2.31 eV when given up, which is no result either. The search was then repeated with PET-OMat as the potential. As the potential relaxes them, without DFT, the hops that it followed to a saddle cross the crystal along b at 1.50 eV, which is at best an upper limit. That figure doesn't count as a value. Halfway along, and roughly relaxed by the potential in the smaller cell, one hop whose saddle wasn't reached lies at 0.55 eV. The search broke down there, so that is no result. Its band had its highest image at 5.86 eV when given up, which is no result either. Every barrier, place, length and energy here, but the perfect crystal's, comes from structures that the learned potential relaxed and DFT didn't. Fixed settings of the search for hops, unless a run says otherwise: BFGS relaxes the defect's forms to 0.015 eV/Å or for 150 steps, whichever comes first. Each hop is first relaxed halfway along, in up to 5 of the roomiest ways past the atoms in between. Only hops that may bear on a barrier, and a few more, get a band, by one of those ways. Another way gets one only if its middle lies below that band's top, so a lower way can be missed. A band starts with 5 to 9 images between its ends, and has springs of 1 eV/Å² and the improved tangent. FIRE moves it to 0.3 eV/Å or for 25 steps, and then, with its top image climbing and looser limits for the others, to 0.04 eV/Å or for 80 steps. A band that passes a resting place is split there. A top image that hasn't settled is then moved on its own, by BFGS. A hop is given up if its ends relax to other places, if over 0.12 eV/Å is left on its top image, or if an atom jumps over 2.2 Å between images. In a larger cell BFGS relaxes each form and saddle to 0.01 eV/Å or for 110 steps, with a saddle kept from moving along its band. Any band still running 120 minutes into the search is stopped, and so is any relaxation at 180 minutes. Within one search, any second potential only recalculates the energies, with no atom moved, and its figures aren't given here.", "The remaining notes are on the crystal's structure and ground state.", "The crystal lies 16 meV per atom above another structure of this formula, one from our own calculations in space group P4/n."]}, "run_times": {"this_calculation": ["The learned potential PET-MAD, relaxations and nudged elastic bands for an interstitial's hops, then single points of the smaller cell in PET-OMat (57 atoms, at least 7 paths, minima and saddles relaxed again with 281 atoms): 68 min on 16 vCPUs (AMD EPYC).", "The learned potential PET-OMat, relaxations and nudged elastic bands for an interstitial's hops, then single points of the smaller cell in PET-MAD (57 atoms, at least 11 paths, minima and saddles relaxed again with 281 atoms): 45 min on 16 vCPUs (Intel Xeon).", "Together these used 30 vCPU-hours."]}}